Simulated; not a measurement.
{"formula": "CdGa4As4Se", "space_group": "R3m", "property": "point defect", "of": {"defect": "Ga on Cd's site"}, "method": {"name": "HSE06 supercell at one k-point, with the atoms held where r²SCAN left them after a search in PBEsol, and corrected for its size", "program": "VASP 6.6.1, with our DFT code for the band gap and the permittivities, and pydefect 0.10.1 for the correction"}, "notes": ["Charges from +1 to −1 were calculated, in a supercell of 70 atoms whose images lie 10.7 Å apart. There, at one mean-value k-point, away from Γ, VASP relaxed twelve defect structures with PBEsol, and then, with r²SCAN, the best at each charge that the defect held. A relaxation stops, often at its first step in the second functional, once it is predicted to gain under 4 meV more in the first or 8 meV in the second, and that gain is counted. One that runs out of steps may have up to 50 meV left. The size correction (after Kumagai and Oba) uses a static permittivity of 13.3 to 13.4 by axis.", "Only the nearest neighbours are listed, so longer bonds may be left out.", "A shallow level's depth isn't the hybrid's own, since the model takes its mass and permittivity from the study in r²SCAN."], "caution": "Some of these results are doubtful; see the notes after them.", "structure": {"cell": {"a": 4.042, "c": 50.452}, "sites": [["Cd", "3a", 0, 0, 0], ["Ga", "3a", 0, 0, 0.1964], ["Ga", "3a", 0, 0, 0.4004], ["Ga", "3a", 0, 0, 0.5941], ["Ga", "3a", 0, 0, 0.7984], ["As", "3a", 0, 0, 0.0513], ["As", "3a", 0, 0, 0.2453], ["As", "3a", 0, 0, 0.4493], ["As", "3a", 0, 0, 0.8473], ["Se", "3a", 0, 0, 0.6422]], "relaxed_in": "r²SCAN", "starting_structure": "a calculated one from the Materials Project"}, "values": {"host_band_gap_eV": 1.11, "stable_charges": [1, 0], "transition_levels": [{"charges": "+1/0", "above_valence_band_eV": 1.11, "below_conduction_band_eV": 0.0, "kind": "shallow donor"}]}, "ground_state": {"method": "r²SCAN", "program": "our DFT code", "energy_above_hull_meV_per_atom": 24, "magnetic_order": "none"}, "notes_on_the_results": {"notes": ["VASP then ran HSE06 on two of the defect's structures and on the perfect cell, with the atoms held. Those are the states that were stable in r²SCAN or might become so, and the hybrid hasn't tested any other charge. The valence-band top is the perfect cell's highest level, moved by r²SCAN's step from its k-point to the true top, and the gap of 1.1 eV is HSE06's by our DFT code.", "As the Fermi level rises through the gap, the defect's charge goes from +1 to 0. (+1/0) is shallow: no deeper state of its electron was found, and a hydrogen-like model with a calculated band mass of 0.072 free-electron masses binds it by under 0.01 eV. No negative state was found to be stable in the gap.", "Counting from the valence-band top, the study from r²SCAN's energies, in the same gap, has (+1/0) shallow, under 0.01 eV from the conduction-band bottom by a hydrogen-like model.", "At a charge of +1, it has 3 Se at 2.44 Å and 1 As at 2.50 Å, where Cd had 1 As at 2.59 Å and 3 Se at 2.64 Å.", "In HSE06 some of the charge is in a band at a charge of 0, so that state is left out.", "These further numbers aren't settled. A state at a charge of 0 isn't counted, since some of the charge is in a band. If it is counted, then by HSE06's own states, at +1 and 0, (+1/0) lies 0.54 eV inside the conduction band. The energy of so spread an electron depends on the cell. At its one k-point, the perfect crystal's lowest empty level lies 0.87 eV above the conduction-band bottom, and the electron gains up to 0.08 eV by exchange with itself.", "The remaining notes are on the crystal's structure and ground state.", "At its size, the gap in r²SCAN is typically 20 to 40% too narrow, by our tests, and can be under half the real one."], "on_the_method": {"known_error": "This sort of defect wasn't checked systematically, but donors' levels deeper than 0.1 eV were 0.3 eV from measured ones on average, and anion vacancies' 0.5 eV."}}, "run_times": {"this_property": ["Our DFT code, r²SCAN single point (10 atoms, 49 k-points): 10 s on 4 vCPUs (AMD EPYC).", "Our DFT code, HSE06 single point with band energies (10 atoms, 100 k-points, bands at 1 k-point): 60 min on 16 vCPUs (AMD EPYC).", "Our DFT code, r²SCAN single point with band energies (10 atoms, 100 k-points, bands at 4 k-points): 12 s on 4 vCPUs (AMD EPYC).", "Our DFT code, r²SCAN DFPT Γ-point phonons, permittivity and Born charges with their ground state (10 atoms, 196 k-points, further k-points of its own for the field's response): 2.5 min on 16 vCPUs (AMD EPYC).", "pydefect, finite-size charge corrections, 12 runs: 2 to 3 s each on 4 vCPUs (AMD EPYC), summing to 31 s.", "Its runs, timed or not, include those on the perfect crystal, and the semilocal search for the defect's structures."]}}